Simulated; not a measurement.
{"formula": "Cs3Sc3NpSe8", "space_group": "R-3m", "property": "magnetic ground state among collinear orders", "method": {"name": "r²SCAN+rVV10", "program": "dft", "known_error": "On compounds of Ce, Yb and the actinides in our tests, it told rightly whether a magnet has a net moment or is an antiferromagnet in 29 of 41, and gave moments to 30 of 43 that have no magnetic order."}, "notes": ["The moments are spins alone, and a site's is that within a sphere whose radius is about 0.4 of its atom's shortest bond.", "A label such as Se2 counts that element's sites, in the structure's order.", "The values with spin–orbit coupling rest on a further run, with no atom moved and the spins started along c. All the others leave it out. A small change in an actinide's spin doesn't show that the coupling matters little.", "A partly filled 5f shell has several states in r²SCAN, and a calculation can end in one that is up to 0.1 eV per atom above the lowest, with another gap and another ranking of the magnetic orders.", "The moments on neptunium are the spins alone, without the orbital moment, which opposes the spin and is usually as large or larger. The real moments on neptunium, and their order, may be quite different, or they may vanish.", "r²SCAN puts the filled 5f levels of neptunium too high and the empty ones too low, so the real gap may be much wider than r²SCAN's.", "With spin–orbit coupling a gap in r²SCAN+rVV10 is usually too narrow, so it needn't be nearer the real one than the gap without."], "caution": "Some of these results are doubtful; see the notes after them.", "values": {"magnetic_order": "antiferromagnetic", "kind_of_order_is_decided_in_this_method": false, "net_moment_μB_per_formula_unit": 0.0, "site_moments_μB": {"Np": [3.06, -3.06], "Se2": [0.03, -0.03]}, "with_spin_orbit": {"sizes_of_spin_moments_μB": {"Np": 2.89}}, "without_it_on_the_same_k_points": {"sizes_of_spin_moments_μB": {"Np": 3.06}}, "list_of_orders": [{"order": "spins opposed in 2/3 of the Np–Np pairs at 7.98 Å and 2/3 at 9.57 Å", "energy_meV_per_magnetic_atom": -154}, {"order": "the ground state's order (spins opposed in 2/3 of the Np–Np pairs at 7.98 Å and 1/3 at 9.57 Å)", "energy_meV_per_magnetic_atom": -154}, {"order": "spins opposed in none of the Np–Np pairs at 7.98 Å and all at 9.57 Å", "energy_meV_per_magnetic_atom": 0.0}, {"order": "parallel spins", "energy_meV_per_magnetic_atom": 0}]}, "structure": {"cell": {"a": 7.997, "c": 25.132}, "sites": [["Cs", "9d", 0.5, 0, 0.5], ["Sc", "9e", 0.5, 0, 0], ["Np", "3a", 0, 0, 0], ["Se", "6c", 0, 0, 0.2747], ["Se", "18h", 0.1613, 0.8387, 0.6063]], "relaxed_in": "r²SCAN+rVV10", "starting_structure": "a calculated one from the Alexandria database"}, "ground_state": {"method": "r²SCAN+rVV10", "program": "dft", "energy_above_hull_meV_per_atom": 2}, "notes_on_the_results": {"notes": ["By their coarse meshes of k-points, the list's energies can be several meV off.", "The magnetic order is undecided, since the states that were compared may fill their orbitals differently. The values are for the one that ends lowest. Spins are opposed in 2/3 of the Np–Np pairs at 8.00 Å and in 1/3 at 9.57 Å. The spins form alternating (101) layers, 6.7 Å apart. With its spins parallel, the net moment is 3.00 μB per formula unit, which counts the spin outside the spheres too.", "This is the lowest state found from six collinear starts. The list's distances and energies, per Np, are from rougher runs with fewer k-points, on the structure relaxed from parallel spins. With the two compared states relaxed and with the full k-points, this state lies 308 meV per Np below parallel spins. In the list, the states at 0.0 and 0 are metals.", "The starting structure's symmetry leaves electrons in a partly filled degenerate level, which this order's lower symmetry splits. Parallel spins weren't found with it split alike, so the difference between the two isn't a coupling of spins alone.", "Spin–orbit coupling, which the search of orders leaves out, splits an f shell's levels by itself, so the real crystal may gain nothing by distorting.", "The ground state's band edges weren't searched for again with spin–orbit coupling, so its gap with that may be too wide."]}}